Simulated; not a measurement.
{"fragment": "SiH3Cl", "formula": "SiH3Cl", "covered_by": "CH3*, 12 in the cell, or 7.8 a nm²", "face": "NbSi₂(10-12)", "about": "Part of a network of reactions for the thermal atomic layer deposition of NbSi2 on itself. The slab was cut from the crystal at rev-vdW-DF2's lattice (a = 4.810, c = 6.607 Å), and is 7.6 Å thick, with its lowest 52% of atoms held and Si outermost. In rev-vdW-DF2 it had the lowest surface energy, by only 1 to 3%, of 24 endings of 6 low-index faces that aren't polar, each in its smallest cell, at chemical potentials midway between those of the film's equilibria with its two neighbouring solids. In rev-vdW-DF2's tests of this slab with Cl, CO and an adatom, a finer k-mesh than the energies' moved an energy of adsorption by up to 0.006 eV (0.5%), a wider cell (where the site was the same) by 0.01 eV (1.0%), and more held layers by 0.03 eV (2.5%), where the percentages are of those energies' mean size.", "method": "Plane-wave PAW DFT in our DFT code. rev-vdW-DF2 made the structures and vibrations, from starts that learned potentials proposed, and r²SCAN+rVV10, optB88-vdW and RPBE are single points on those structures. optB88-vdW is close kin to rev-vdW-DF2, so their agreement shows little. RPBE has no dispersion, so it binds large fragments too weakly, to the slab and to each other. A star marks what is adsorbed. Energies are electronic, with no zero-point energy unless they say so. PET-MAD ran with D3 dispersion. The slab is Nb27Si60, with its lowest 45 atoms held, in a cell of 1.53 nm² by 27.5 Å, with a dipole correction. Its k-mesh is 2×2 shifted for structures and 3×3 shifted for energies, which are extrapolated from a Gaussian smearing of 0.2 eV. Each energy had a search for lower electronic states. rev-vdW-DF2's also tested for a magnet, and the other methods have spin only where it found one. In a bond or a structure the slab's atoms are marked (s) and the layer's (l), and z is from the slab's highest atom under the layer alone. Atoms count as bonded within 1.22 times the sum of their covalent radii plus 0.1 Å, and hollows of different stacking aren't told apart. Wavenumbers are with the slab held still, so by the reduced mass the stretch of a bond to one of its atoms is too low, by up to about half where that atom is much the lighter. The layer is held still too, so the stretch of a heavy atom's bond to one of its light atoms can be several times too low. The layer's copies are spectators, and whatever the equation names is added to them. Every structure has that same count, which stay whole on the slab but are arranged anew, and its energy is taken against the layer alone, as its own search arranged it, which needn't be the lowest way. What is added can squeeze the spectators into the rest of a small cell, which can cost more than on a wide face at this coverage. Only a metal atom that is added, bare or in a complex, may bond to spectators, and not if one of its ligands is their like. Any other bond to one counts as another species, and so as another step. Whether such a layer would form, or last at a process's temperature, isn't tested here.", "the_layer_alone_in_rev-vdW-DF2": {"copies_by_their_bonds": {"C to 1 Si": 6, "C to 1 Nb and 1 Si; H to 1 Nb": 5, "C to 1 Nb": 1}, "it_rebuilds_the_face": "It moves atoms of the slab by up to about 1.5 Å."}, "known_errors": ["Against 9 binding energies of H, O and small molecules on Ru, Rh and Ir, derived from measurements, the mean absolute error was 0.33 eV (29% of the mean size) in rev-vdW-DF2, 0.49 (43%) in r²SCAN+rVV10, 0.33 (29%) in optB88-vdW and 0.29 (25%) in RPBE. In rev-vdW-DF2, all of them were too strong. RPBE's error is mostly that of NH₃ and two alkanes, which it binds too weakly or not at all. In rev-vdW-DF2, 7 differences between them of over 0.2 eV (0.61 on average) were 25% off, and 100% had the right sign. So rev-vdW-DF2 missed our pass mark (0.2 eV and 25%, with differences under 50% off and 85% right in sign). Trends between faces are barely tested. No measured case had a halogen, a precursor or a large ligand, or was on Mo or a compound.", "That check is of clean faces. Among spectators only two values were checked, water's binding among O on Ru and CO's barrier to burning among O on Rh (with 0.44 of a layer, against the measured 0.5), and the mean absolute error was 0.18 eV (20% of the mean size) in rev-vdW-DF2, 0.33 (37%) in r²SCAN+rVV10, 0.18 (21%) in optB88-vdW and 0.27 (30%) in RPBE. These are too few for a pass.", "A lower arrangement may exist. A fragment that is no step's reactant has seldom had such a start.", "Of 161 random states and tops on covered faces, a search twice as long from another seed found one lower by over 0.1 eV for 29 (18%), by 1.12 eV at most, and only a higher one for 25. It found one for 1 of the 2 that had none.", "In 14 random cases with no spin in the narrower cells, VASP's r²SCAN+rVV10 gave the saddles' heights over their two ends within 0.008 eV of this program's on average (1.0% of their mean size), and 0.04 eV at worst."], "search": "The learned potential PET-MAD relaxed 112 starts, and then 64 changes to the lowest. The starts brought the free molecule down onto the layer or into a hole in it, or took its poses from the clean face, so a lower form may lie behind a barrier. Some were set aside, as it broke up (4 starts); two spectators came within bonding distance (3 starts); one of the slab's atoms left its site (3 starts). Another learned potential relaxed the lowest again. DFT relaxed 6 of the proposed structures. The given state is from one that was taken from the path of a step.", "reaction": "SiH3Cl(g) → SiH3Cl*", "its_energy_eV": {"covered": {"rev-vdW-DF2": -0.33, "r²SCAN+rVV10": -0.44, "optB88-vdW": -0.16, "RPBE": 0.66, "range": "1.10 eV, 277% of their mean size (0.28 eV without RPBE)", "signs": "differ, but only by RPBE's"}, "clean": {"rev-vdW-DF2": -1.0, "r²SCAN+rVV10": -1.03, "optB88-vdW": -0.84, "RPBE": -0.22}}, "rise_from_the_clean_face_eV": {"rev-vdW-DF2": 0.67, "r²SCAN+rVV10": 0.59, "optB88-vdW": 0.69, "RPBE": 0.87, "range": "0.28 eV, 40% of their mean size (0.10 eV without RPBE)", "signs": "agree"}, "in_rev-vdW-DF2": {"bonded": "Si to 2 Nb and 1 Si; H to 1 Nb (×2)", "bonded_on_the_clean_face": "Si to 2 Nb and 1 Si; H to 1 Nb (×2)", "bonds_to_the_slab_Å": {"Si1–Nb(s)": [2.56, 2.67], "Si1–Si(s)": [2.73], "H3–Nb(s)": [1.86], "H4–Nb(s)": [1.9]}, "own_bonds_Å": {"Si1–H2": 1.49, "Si1–H3": 1.75, "Si1–H4": 1.69, "Si1–Cl5": 2.15}, "bader_charge_e": -0.66, "bader_charges_e": {"Si1": 1.78, "H2": -0.64, "H3": -0.49, "H4": -0.56, "Cl5": -0.74}, "work_function_eV": {"the_layer_alone": 3.68, "with_it": 3.97}, "wavenumbers_cm-1": "79 93 162 240 287 438 555 587 748 883 929 1161 1479 1573 2153", "to_the_nearest_spectators_Å": ["H2–H(l) 2.71", "Cl5–H(l) 2.81", "H3–C(l) 2.88"], "structure_Å": "Si1 0.00 0.00 0.30; H2 -1.28 -0.65 0.69; H3 1.21 -1.26 0.36; H4 -0.41 1.61 0.00; Cl5 0.59 0.54 2.29; Nb(s) -0.18 1.53 -1.88; Nb(s) 1.24 -1.32 -1.50; Si(s) 2.23 1.02 -0.91; H(l) -3.59 -1.99 0.22; H(l) 0.54 3.21 1.41; C(l) 2.94 -3.36 1.31"}, "notes_on_the_results": {"doubts": ["SiH3Cl*, with the layer, moves an atom of the slab by about 1.59 Å, so it doesn't simply lie on the face as that was cut.", "In rev-vdW-DF2 1 of 4 starts of SiH3Cl* on the clean face didn't stay as they were. The lowest of those became SiH2Cl* + H*, 0.10 eV above the given state, which may be short-lived."]}, "run_times": ["a search for a fragment's layers with the learned potential PET-MAD (167 atoms): 6,294 s on 16 vCPUs (AMD EPYC).", "anneals by molecular dynamics, and relaxations with a learned potential, and not DFT (135 atoms): 96 s on one shared H100.", "relaxations with a learned potential, and not DFT, 2 runs (135 to 140 atoms): 2 s each on one shared H100.", "rev-vdW-DF2 relaxation of a slab in our DFT code, 11 runs (135 to 140 atoms): 147 to 796 s each on 16 vCPUs (AMD EPYC, Intel Xeon).", "rev-vdW-DF2 single point on a slab in our DFT code, with a search for lower electronic states, 7 runs (135 to 140 atoms): 36 to 903 s each on 16 vCPUs (AMD EPYC, Intel Xeon).", "a search for a fragment's poses with the learned potential PET-MAD (92 atoms): 336 s on 16 vCPUs (AMD EPYC).", "a search for a fragment's poses among spectators with the learned potential PET-MAD (140 atoms): 1,830 s on 16 vCPUs (Intel Xeon).", "r²SCAN+rVV10 single point on a slab in our DFT code, with a search for lower electronic states, 4 runs (135 to 140 atoms): 201 to 455 s each on 16 vCPUs (AMD EPYC, Intel Xeon).", "optB88-vdW single point on a slab in our DFT code, with a search for lower electronic states, 4 runs (135 to 140 atoms): 77 to 250 s each on 16 vCPUs (AMD EPYC, Intel Xeon).", "RPBE single point on a slab in our DFT code, with a search for lower electronic states, 4 runs (135 to 140 atoms): 43 to 82 s each on 16 vCPUs (AMD EPYC, Intel Xeon).", "rev-vdW-DF2 force constants of an adsorbate by finite differences in our DFT code (140 atoms): 661 s on 16 vCPUs (Intel Xeon).", "rev-vdW-DF2 relaxation with a molecule's height held in our DFT code, with the learned potential PET-MAD choosing the steps, 2 runs (140 atoms): 71 to 155 s each on 16 vCPUs (AMD EPYC, Intel Xeon)."]}